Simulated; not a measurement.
{"formula": "CePd2Sn4", "space_group": "Cmcm", "property": "magnetic ground state among collinear orders", "method": {"name": "r²SCAN", "program": "dft", "known_error": "On compounds of Ce, Yb and the actinides in our tests, it told rightly whether a magnet has a net moment or is an antiferromagnet in 29 of 41, and gave moments to 30 of 43 that have no magnetic order."}, "notes": ["The moments are spins alone, and a site's is that within a sphere whose radius is about 0.4 of its atom's shortest bond.", "The values with spin–orbit coupling rest on a further run, with no atom moved and the spins started along c. All the others leave it out. A small change in Ce's spin doesn't show that the coupling matters little.", "The polarisation is averaged over about 0.1 eV.", "r²SCAN leaves the 4f electron of trivalent Ce at the Fermi level, which can make an insulator a metal. A partly filled 4f shell has several states in r²SCAN, and a calculation can end in one that is up to 0.1 eV per atom above the lowest. r²SCAN puts grey tin, the reference for Sn, about 0.1 eV per atom too far below white tin, the metal (against the real difference in Mehl et al., arXiv:2010.07168). So a metal's formation energy can be about 0.1 eV too high for each Sn atom, as our fit to measured intermetallics also finds, with a wide scatter. That changes its energy above the hull only where elemental Sn is a competing phase.", "r²SCAN can give a metal moments that are too large, or that the real one lacks, and can choose the wrong order.", "The moment on Ce is the spin alone, without the orbital moment, which opposes the spin and is usually larger."], "caution": "Some of these results are doubtful; see the notes after them.", "structure": {"cell": {"a": 16.461, "b": 6.342, "c": 6.168}, "sites": [["Ce", "4c", 0, 0.2305, 0.25], ["Pd", "8e", 0.171, 0, 0], ["Sn", "8g", 0.0872, 0.722, 0.25], ["Sn", "8g", 0.2013, 0.349, 0.25]], "relaxed_in": "r²SCAN", "starting_structure": "a calculated one from the Materials Project"}, "values": {"magnetic_order": "ferromagnetic", "kind_of_order_is_decided_in_this_method": false, "net_moment_μB_per_formula_unit": 1.11, "magnetisation_T": 0.08, "site_moments_μB": {"Ce": 1.04}, "spin_polarisation_at_fermi_level_percent": 4, "with_spin_orbit": {"sizes_of_spin_moments_μB": {"Ce": 1.02}, "net_spin_moment_μB_per_formula_unit": 1.1}, "without_it_on_the_same_k_points": {"sizes_of_spin_moments_μB": {"Ce": 1.04}, "net_spin_moment_μB_per_formula_unit": 1.12}, "list_of_orders_from_another_structure_or_filling": [{"order": "spins opposed in half of the Ce–Ce pairs at 4.27 Å, half at 4.56 Å, all at 6.34 Å and half at 8.81 Å", "energy_meV_per_magnetic_atom": -82}, {"order": "spins opposed in all of the Ce–Ce pairs at 4.27 Å, none at 4.56 Å, all at 6.34 Å and half at 8.81 Å", "energy_meV_per_magnetic_atom": -82}, {"order": "spins opposed in none of the Ce–Ce pairs at 4.27 Å, all at 4.56 Å, all at 6.34 Å and half at 8.81 Å", "energy_meV_per_magnetic_atom": -81}, {"order": "spins opposed in none of the Ce–Ce pairs at 4.27 Å, none at 4.56 Å, none at 6.34 Å and all at 8.81 Å", "energy_meV_per_magnetic_atom": -29}, {"order": "parallel spins", "energy_meV_per_magnetic_atom": 0}]}, "ground_state": {"method": "r²SCAN", "program": "dft", "energy_above_hull_meV_per_atom": 3}, "notes_on_the_results": {"notes": ["By their coarse meshes of k-points, the list's energies can be several meV off.", "The magnetic order is undecided, since the lowest states are too close to rank with confidence. One of them has opposed spins and no net moment, and the values are for another.", "No state is clearly lower than this one, of those found from ten collinear starts. The list's distances and energies, per Ce, are from rougher runs with fewer k-points, on the structure to which parallel spins first relaxed. With the two compared states relaxed and with the full k-points, the best other state lies 0.1 meV per Ce lower. That is so slight that parallel spins are shown by convention. The list leaves out further states, from −4.0 up.", "Parallel spins gain 89 meV per Ce by a distortion that changes the crystal's symmetry, to which an opposed order led, and the comparison allows for that. Much of that gain may come from another filling of the f orbitals, and not from the atoms' moves.", "A distortion to a lower symmetry strains the crystal by up to 0.2% and shifts atoms by up to 0.01 Å, which is averaged out in the structure that is given.", "The list is from before parallel spins gained 89 meV per Ce, so its differences hold much of that gain, and aren't couplings of the spins."]}}